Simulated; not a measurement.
{"formula": "Ga4As3N", "space_group": "P-43m", "property": "barrier to an atom's migration", "of": {"atom": "N", "mechanism": "vacancy", "path": "the easiest"}, "method": {"name": "a search for hops in the learned potential PET-MAD, which gave no path to be calculated in r²SCAN", "program": "UPET 0.3.1 and ASE 3.30", "known_error": "Nonmetals' vacancies in metals weren't tested against measurements, but plain r²SCAN missed 15 measured barriers of other vacancies by 0.12 eV on average."}, "notes": ["Within one search, any second potential only recalculates the energies, with no atom moved, and its figures aren't given here."], "caution": "Some of these results are doubtful; see the notes after them.", "values": {"barrier_eV": null}, "structure": {"cell": {"a": 5.374}, "sites": [["Ga", "4e", 0.2226, 0.2226, 0.2226], ["As", "3c", 0, 0.5, 0.5], ["N", "1a", 0, 0, 0]], "relaxed_in": "r²SCAN", "starting_structure": "an ordered model of a disordered alloy, made by putting other elements into a structure from the Materials Project or the Crystallography Open Database and relaxing it with the learned potential PET-OMat"}, "ground_state": {"method": "r²SCAN", "program": "dft", "energy_above_hull_meV_per_atom": 221, "magnetic_order": "none"}, "notes_on_the_results": {"notes": ["No barrier is given, since in the learned potential PET-MAD the atoms round the vacancy rearrange too far for it to be followed from site to site, which can be a sign that the crystal itself is unstable. That rests on structures that the potential relaxed and DFT didn't.", "The remaining notes are on the crystal's structure and ground state.", "The ground state's bands, in r²SCAN, touch or overlap only slightly, and that functional can close a real gap."]}, "run_times": {"this_property": ["The learned potential PET-MAD, relaxations and nudged elastic bands for a vacancy's hops, unfinished (63 atoms): 68 s on 16 vCPUs (AMD EPYC)."]}}